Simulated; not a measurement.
{"formula": "PaOTeBr", "space_group": "R3m", "property": "refractive index and optical absorption", "method": {"name": "r²SCAN with spin–orbit coupling, by independent particles, with the shift that would give HSE06's gap without the coupling, and without excitons, local fields or phonons", "program": "dft", "known_error": "In our tests it missed 15 measured gaps of compounds of Tl, Pb or Bi by 0.4 eV on average, mostly too low, and eight refractive indices were 4% too high."}, "notes": ["Each transition is smeared by 0.1 eV, which limits how well an onset is placed.", "The remaining notes are on the crystal's structure and ground state.", "Few compounds of Pa have been made, so a missing competing phase is likelier than usual.", "The ground state's two gaps alone don't show whether spin–orbit coupling has inverted the bands.", "Where empty 5f levels set the gap, that in r²SCAN+rVV10 can be far narrower than a hybrid functional's, and we haven't tested it against measurement.", "With spin–orbit coupling a gap in r²SCAN+rVV10 is usually too narrow, unless the bands are inverted, so it needn't be nearer the real one than the gap without."], "structure": {"cell": {"a": 3.882, "c": 22.617}, "sites": [["Pa", "3a", 0, 0, 0], ["O", "3a", 0, 0, 0.3269], ["Te", "3a", 0, 0, 0.7615], ["Br", "3a", 0, 0, 0.5712]], "relaxed_in": "r²SCAN+rVV10", "starting_structure": "a calculated one from the Alexandria database"}, "values": {"refractive_index_at_long_wavelengths": 3.4, "electronic_permittivity": 11.5, "refractive_index_at_589_nm": 3.04, "refractive_index_at_589_nm_by_polarisation": {"across c": 2.93, "along c": 3.27}, "birefringence_at_long_wavelengths": 0.481, "birefringence_at_589_nm": 0.339, "abbe_number": null, "onset_of_direct_absorption_at_1_per_μm_eV": 0.75, "onset_above_band_gap_eV": 0.03, "onset_of_direct_absorption_at_10_per_μm_eV": 1.07, "direct_absorption_at_589_nm_per_μm": 26, "efficiency_of_an_ideal_solar_cell_0.5_μm_thick_by_direct_absorption_percent": 23.2}, "ground_state": {"method": "r²SCAN+rVV10", "program": "dft", "energy_above_hull_meV_per_atom": 11, "magnetic_order": "none"}, "notes_on_the_results": {"notes": ["Every transition is moved up by 0.33 eV, which without the coupling would make the least direct gap 0.84 eV, as in HSE06. The coupling narrows r²SCAN's least direct gap by 0.10 eV, to 0.40 eV, which the shift makes 0.74 eV. It narrows r²SCAN's band gap by 0.12 eV, and the same change turns the 0.84 eV in HSE06 into 0.72 eV.", "The polarisations' onsets lie close together: their spread, from where one reaches 1 per μm to where all do, is 0.03 eV.", "Up to 8 eV, the mean ε₂, smoothed by 0.1 eV, has peaks of 7.9 at 1.2 eV, 7.6 at 2.3 eV, 5.8 at 5.1 eV and 6.8 at 7.3 eV.", "Light of 589 nm lies above the direct gap, so the index there is the real part of a complex one, which we haven't tested and which can change fast with the wavelength. The mean index doesn't rise from 656 nm to 486, where it is 2.97 and 2.70, so it has no Abbe number.", "Sunlight (AM1.5G) offers 59.6 mA/cm² above the band gap of 0.72 eV, of which a film 500 nm thick on a mirror, with no reflection at its front, absorbs 57.1. With only the radiative loss of a perfect absorber with that gap, a film's efficiency would be 23.2%.", "Without the coupling, by the same functional and shift, absorption would reach 1 per μm at 0.89 eV, which is 0.05 eV above its band gap of 0.84 eV; at 589 nm the absorption would be 40 per μm and the index 3.31; a film's efficiency would be 26.5%.", "Local fields would lower the index and the absorption most for light polarised perpendicular to its layers. In our tests on four layered semiconductors, that index less the one within the layers was 0.2 to 0.6 too high, so a large birefringence may be half the real one, and a small one many times too small or of the wrong sign. The coupling could be strong enough here to have inverted the bands, which this crystal's symmetry wouldn't show. If it has, this isn't an ordinary insulator's spectrum. r²SCAN misplaces the f levels of Pa, so the transitions from or to them are unreliable."]}, "run_times": {"this_property": ["r²SCAN single point, 2 runs (4 atoms): 6 s (100 k-points) and 12 s (400 k-points) on 4 vCPUs (Intel Xeon).", "r²SCAN single point with band energies, 3 runs (4 atoms, 256 k-points): from 10 s (bands at 25 k-points) to 17 s (bands at 151 k-points) on 4 vCPUs (Intel Xeon), summing to 37 s.", "HSE06 single point with band energies (4 atoms, 196 k-points, bands at 4 k-points): 42 s on 16 vCPUs (Intel Xeon).", "HSE06 single point (4 atoms, 196 k-points): 58 s on 16 vCPUs (Intel Xeon).", "r²SCAN+SOC single point with band energies (4 atoms, 196 k-points, with a search for the band edges over many further k-points): 8 s on 16 vCPUs (Intel Xeon).", "r²SCAN+SOC ground state and band symmetries (4 atoms, 8×8×8 k-mesh): 21 s on 16 vCPUs (Intel Xeon).", "r²SCAN+SOC single point with independent-particle optics (4 atoms, 400 k-points, 25,600-point k-mesh for the optics, 62 empty bands): 41 min on 16 vCPUs (Intel Xeon).", "r²SCAN single point with independent-particle optics (4 atoms, 400 k-points, 25,600-point k-mesh for the optics, 52 bands): 1.8 min on 16 vCPUs (Intel Xeon).", "r²SCAN single point with independent-particle optics (4 atoms, 432 k-points, 52 bands, k·p interpolation between the k-points): 46 s on 4 vCPUs (Intel Xeon).", "Together these used 12 vCPU-hours."]}}